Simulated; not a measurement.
{"fragment": "Ta", "formula": "Ta", "covered_by": "Al*, 24 in the cell, or 17.2 a nm²", "face": "Al₃Ta(110)", "about": "Part of a network of reactions for the thermal atomic layer deposition of Al3Ta on itself. The slab was cut from the crystal at rev-vdW-DF2's lattice (a = 3.846, c = 8.550 Å), and is 8.1 Å thick, with its lowest 57% of atoms held and Al outermost. In rev-vdW-DF2 it had the lowest surface energy of 23 endings of 9 low-index faces that aren't polar, each in its smallest cell, at chemical potentials midway between those of the film's equilibria with its two neighbouring solids. In rev-vdW-DF2's tests of this slab with Cl, CO and an adatom, a finer k-mesh than the energies' moved an energy of adsorption by up to 0.01 eV (0.7%), a wider cell (where the site was the same) by 0.01 eV (0.6%), and more held layers by 0.04 eV (2.3%), where the percentages are of those energies' mean size.", "method": "Plane-wave PAW DFT in our DFT code. rev-vdW-DF2 made the structures and vibrations, from starts that learned potentials proposed, and r²SCAN+rVV10, optB88-vdW and RPBE are single points on those structures. optB88-vdW is close kin to rev-vdW-DF2, so their agreement shows little. RPBE has no dispersion, so it binds large fragments too weakly, to the slab and to each other. A star marks what is adsorbed. Energies are electronic, with no zero-point energy unless they say so. PET-MAD ran with D3 dispersion. The slab is Al66Ta18, with its lowest 48 atoms held, in a cell of 1.40 nm² by 25 Å, with a dipole correction. Its k-mesh is 2×2 shifted for structures and 3×3 for energies, which are extrapolated from a Gaussian smearing of 0.2 eV. Each energy had a search for lower electronic states. rev-vdW-DF2's also tested for a magnet, and the other methods have spin only where it found one. In a bond or a structure the slab's atoms are marked (s) and the layer's (l), and z is from the slab's highest atom under the layer alone. Atoms count as bonded within 1.22 times the sum of their covalent radii plus 0.1 Å, and hollows of different stacking aren't told apart. Wavenumbers are with the slab held still, so by the reduced mass the stretch of a bond to one of its atoms is too low, by up to about half where that atom is much the lighter. The layer is held still too, so the stretch of a heavy atom's bond to one of its light atoms can be several times too low. The layer serves as the surface. Its atoms stay near their places in the lowest arrangement found in which all touch the slab, and none of the slab's moves by over about 1.8 Å. Each energy is taken against that layer alone. Whatever the equation names is added to the whole layer. Whether such a layer would form, or last at a process's temperature, isn't tested here.", "the_layer_alone_in_rev-vdW-DF2": {"copies_by_their_bonds": {"Al to 1 Al": 12, "Al to 5 Al": 6, "Al to 4 Al and 1 Ta": 6}, "contacts_of_bonding_length_between_copies": {"Al–Al": 72}}, "known_errors": ["Against 9 binding energies of H, O and small molecules on Ru, Rh and Ir, derived from measurements, the mean absolute error was 0.33 eV (29% of the mean size) in rev-vdW-DF2, 0.49 (43%) in r²SCAN+rVV10, 0.33 (29%) in optB88-vdW and 0.29 (25%) in RPBE. In rev-vdW-DF2, all of them were too strong. RPBE's error is mostly that of NH₃ and two alkanes, which it binds too weakly or not at all. In rev-vdW-DF2, 7 differences between them of over 0.2 eV (0.61 on average) were 25% off, and 100% had the right sign. So rev-vdW-DF2 missed our pass mark (0.2 eV and 25%, with differences under 50% off and 85% right in sign). Trends between faces are barely tested. No measured case had a halogen, a precursor or a large ligand, or was on Mo or a compound.", "That check is of clean faces. Among spectators only two values were checked, water's binding among O on Ru and CO's barrier to burning among O on Rh (with 0.44 of a layer, against the measured 0.5), and the mean absolute error was 0.18 eV (20% of the mean size) in rev-vdW-DF2, 0.33 (37%) in r²SCAN+rVV10, 0.18 (21%) in optB88-vdW and 0.27 (30%) in RPBE. These are too few for a pass.", "A lower arrangement may exist. A fragment that is no step's reactant has seldom had such a start.", "Of 161 random states and tops on covered faces, a search twice as long from another seed found one lower by over 0.1 eV for 29 (18%), by 1.12 eV at most, and only a higher one for 25. It found one for 1 of the 2 that had none.", "In 14 random cases with no spin in the narrower cells, VASP's r²SCAN+rVV10 gave the saddles' heights over their two ends within 0.008 eV of this program's on average (1.0% of their mean size), and 0.04 eV at worst."], "search": "The learned potential PET-MAD relaxed 32 starts. Another learned potential relaxed the lowest again, with more starts. DFT relaxed 3 of the proposed structures.", "reaction": "Ta(solid) → Ta*", "its_energy_eV": {"covered": {"rev-vdW-DF2": 2.19, "r²SCAN+rVV10": 2.57, "optB88-vdW": 2.01, "RPBE": 2.15, "range": "0.56 eV, 25% of their mean size (0.56 eV without RPBE)", "signs": "agree"}, "clean": {"rev-vdW-DF2": 2.2, "r²SCAN+rVV10": 2.41, "optB88-vdW": 2.14, "RPBE": 2.03}}, "rise_from_the_clean_face_eV": {"rev-vdW-DF2": 0.0, "r²SCAN+rVV10": 0.16, "optB88-vdW": -0.13, "RPBE": 0.12, "range": "0.29 eV, 283% of their mean size (0.29 eV without RPBE)", "signs": "differ"}, "in_rev-vdW-DF2": {"bonded": "Ta to 8 Al", "bonded_on_the_clean_face": "Ta to 6 Al and 1 Ta", "bonds_to_the_slab_Å": {"Ta1–Al(l)": [2.6, 2.61, 2.63, 2.66, 2.85, 2.93, 2.97, 2.99]}, "bader_charge_e": -1.11, "work_function_eV": {"the_layer_alone": 4.35, "with_it": 4.24}, "wavenumbers_cm-1": "101 135 139", "structure_Å": "Ta1 0.00 0.00 3.53; Al(l) -2.53 -1.55 3.14; Al(l) 1.32 0.00 1.22; Al(l) -1.31 0.03 1.25; Al(l) -0.13 2.43 2.60; Al(l) 2.50 1.47 3.15; Al(l) -2.55 1.27 3.37; Al(l) 2.58 -1.43 3.15; Al(l) 0.01 -2.46 2.66"}, "doubts": ["Some of these results are doubtful; see the notes after them."], "notes_on_the_results": {"doubts": ["Ta* moves distant atoms of the slab or the layer by up to 0.86 Å, so its energy may include a change of the face itself.", "In rev-vdW-DF2 1 of 3 starts of Ta* didn't stay as they were. The lowest of those moved an atom of the surface by 1.9 Å, 0.26 eV below the given state, which may be short-lived."]}, "run_times": ["a search for a fragment's layers with the learned potential PET-MAD (114 atoms): 2,377 s on 16 vCPUs (AMD EPYC).", "anneals by molecular dynamics, and relaxations with a learned potential, and not DFT (108 atoms): 143 s on one shared H100.", "relaxations with a learned potential, and not DFT, 2 runs (108 to 109 atoms): 1 to 9 s each on one shared H100.", "rev-vdW-DF2 relaxation of a slab in our DFT code, 5 runs (108 to 109 atoms): 69 to 284 s each on 16 vCPUs (AMD EPYC, Intel Xeon).", "rev-vdW-DF2 single point on a slab in our DFT code, with a search for lower electronic states, 3 runs (108 to 109 atoms): 25 to 452 s each on 16 vCPUs (AMD EPYC).", "a search for a fragment's poses with the learned potential PET-MAD (109 atoms): 230 s on 16 vCPUs (Intel Xeon).", "r²SCAN+rVV10 single point on a slab in our DFT code, with a search for lower electronic states, 2 runs (108 to 109 atoms): 157 to 175 s each on 16 vCPUs (AMD EPYC).", "optB88-vdW single point on a slab in our DFT code, with a search for lower electronic states, 2 runs (108 to 109 atoms): 69 to 124 s each on 16 vCPUs (AMD EPYC, Intel Xeon).", "RPBE single point on a slab in our DFT code, with a search for lower electronic states, 2 runs (108 to 109 atoms): 48 to 103 s each on 16 vCPUs (AMD EPYC, Intel Xeon).", "rev-vdW-DF2 force constants of an adsorbate by finite differences in our DFT code (109 atoms): 307 s on 16 vCPUs (Intel Xeon)."]}